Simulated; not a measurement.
{"formula": "Hf6CO", "space_group": "P-31c", "property": "optical response and colour of a metal", "method": {"name": "r²SCAN", "program": "dft", "known_error": "In our tests on 21 metals, its reflectance near 633 nm missed the measured one by 4 percentage points in the median, but by 19 to 28 in copper, TiN and AuAl₂, and in an earlier test by 38 in VN."}, "notes": ["The spectrum is that of independent particles, without local fields or spin–orbit coupling. The free electrons' damping isn't calculated, but taken as 0.1 eV. The transitions between bands are smeared by 0.1 eV, and their lifetimes, which would smooth peaks and dips, are left out.", "A reflectance is a flat surface's at normal incidence, and the colour is that of its mirror reflection in daylight. They and ε are means over polarisations. The film is free-standing and has that mean ε, and the sunlight is AM1.5G. The sphere is far smaller than the wavelength, and a value for a range is a mean over photon energy.", "The lowest plasmon is taken as the first energy at which ε₁ rises through zero with an ε₂ under 2, or under 5 if that zero is sharp. The strongest peak of energy loss can lie far higher. Over 8 eV ε₁ often grazes zero, so the plasmon can be many eV wide, and another zero could have counted. Its energy hasn't been tested against measurement."], "values": {"unscreened_plasma_energy_of_free_electrons_eV": 1.79, "least_unscreened_plasma_energy_over_polarisations_eV": 1.56, "polarisation_of_plasmon_and_onset": "along c", "lowest_plasmon_eV": 16.99, "interband_onset_eV": null, "reflectance_percent": {"450 nm": 49, "550 nm": 48, "633 nm": 48, "650 nm": 48}, "permittivity_at_633_nm": {"ε1": 4.8, "ε2": 18}, "interband_ε2": {"0.5 eV": 52, "0.75 eV": 50, "1 eV": 30, "1.25 eV": 25, "1.5 eV": 22, "2 eV": 18, "3 eV": 12, "5 eV": 7.7}, "colour_CIELAB": {"L*": 75, "a*": -1, "b*": 0, "C*": 1}, "sunlight_absorbed_by_an_opaque_piece_percent": 48, "daylight_through_a_10_nm_film_percent": 25, "width_of_hyperbolic_range_eV": 0.0, "absorption_of_a_small_sphere_in_water_um2_per_um3": {"400 to 700 nm": 16, "700 to 1350 nm": 5.5}, "mean_interband_ε2_from_800_to_2500_nm": 36}, "structure": {"cell": {"a": 5.595, "c": 10.437}, "sites": [["Hf", "12i", 0.0093, 0.3307, 0.1236], ["C", "2b", 0, 0, 0], ["O", "2c", "1/3", "2/3", 0.25]], "relaxed_in": "r²SCAN", "starting_structure": "a calculated one from the Alexandria database"}, "ground_state": {"method": "r²SCAN", "program": "dft", "energy_above_hull_meV_per_atom": 43, "magnetic_order": "none"}, "notes_on_the_results": {"notes": ["The free electrons' plasma energy is 1.79 eV (1.6 across c and 2.2 along c). The plasmon is given for light polarised along c, where the crystal conducts best. That polarisation's ε₁ first rises through zero at 0.32 eV, but with an ε₂ of 69 that is too damped to count as a plasmon. The lowest zero that is sharp, or has little loss, is the plasmon at 16.99 eV.", "Up to 8 eV, the mean ε₂ of the transitions between bands has a local peak of 58 at 0.6 eV. For light polarised along c, the ε₂ of the transitions between bands is already over 1 at 0.3 eV, the lowest energy that is looked at, so no onset is given. A clear window, in which it stays under 1 just above the plasmon, is looked for only where the plasmon lies under 5 eV.", "The absorption of a small sphere of it in water has no strong, clear peak between 0.5 and 5 eV, but rises to 57 μm² per μm³ by 5 eV. The sphere's plasmon needs ε₁ near −3.5 and a small ε₂.", "From 2.66 eV to 3.67 eV, ε₁ is negative for one polarisation and positive for another, and that is the widest of several such stretches. But to count as hyperbolic it has to be larger in size than ε₂ in both, and no such range is 0.05 eV wide. Within that stretch it comes nearest at 3.48 eV, where ε is −0.90 + 9.9i across c and 1.4 + 10i along c."]}, "run_times": {"this_property": ["r²SCAN single point with independent-particle optics (16 atoms, 320 k-points, 311 bands, k·p interpolation between the k-points): 85 s on 16 vCPUs (AMD EPYC)."]}}